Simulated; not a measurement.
{"formula": "NiSe2", "space_group": "P-3m1", "property": "orbital make-up of the electronic states", "method": {"name": "r²SCAN+rVV10, with Löwdin's projections of the states", "program": "our DFT code", "known_error": "In our tests on 61 crystals, our DFT code and VASP agreed within 0.05 eV on a centre and 1 point on a share nine times in ten, but another choice of orbitals often changes a share by 10 to 60% of itself, and typically moves a centre by 0.1 eV, or by 0.3 for an early metal's d and 0.7 for a metal's p."}, "notes": ["Our DFT code projects the states on free atoms' orbitals, made orthogonal by Löwdin's method, and our own script averages over energy, so counts and shares are approximate.", "A shell's centre is the mean energy of the middle 80% of its filled states, over all its element's atoms, and its marks are the means around their 10% and 90% points. Its count includes its share of the bonds, so a formally empty shell has one too.", "Energies are from the Fermi level, and states are counted down to −12 eV, or −17 for Se 4p. A shell may have gaps between its marks, so its centre is a mean and needn't be a level. Weight in a distant band can pull a mark far out, and the centre too.", "Densities of states are of both spins, and are converged to about 5%, except beside narrow peaks and in dips. Those at the Fermi level are averaged over about 0.1 eV, so beside a steep edge they take in its tail.", "The rest of the states lies in shells that aren't named, such as most elements' outer s, or in no orbital, as between the atoms. Most metals' empty p shells aren't projected on, so their neighbours' counts and shares take in part of that weight.", "These states are calculated without spin–orbit coupling, which would split Se 4p."], "caution": "The crystal's structure or ground state is in some doubt; see the notes after the results.", "structure": {"cell": {"a": 3.545, "c": 4.974}, "sites": [["Ni", "1a", 0, 0, 0], ["Se", "2d", "1/3", "2/3", 0.2453]], "relaxed_in": "r²SCAN+rVV10", "starting_structure": "a calculated one from the Open Quantum Materials Database"}, "values": {"filled_shells": {"Ni 3d": {"electrons_per_atom": 8.6, "centre_eV": -2.88, "lower_mark_eV": -4.6, "upper_mark_eV": -1.7}, "Se 4p": {"electrons_per_atom": 4.3, "centre_eV": -3.83, "lower_mark_eV": -6.2, "upper_mark_eV": -1.1}}, "states_at_the_fermi_level_per_eV_per_atom": 0.43, "mean_states_per_eV_per_atom_in_ranges_from_the_fermi_level": {"−1.5 to 0 eV": 0.43, "−0.3 to 0 eV": 0.31, "0 to 0.3 eV": 0.56, "0 to 1.5 eV": 0.74}, "shares_at_the_fermi_level_percent": {"Se 4p": 56, "Ni 3d": 38, "the rest": 6}, "states_at_the_fermi_level_per_eV_per_atom_of_its_element": {"Ni 3d": 0.5, "Se 4p": 0.36}}, "ground_state": {"method": "r²SCAN+rVV10", "program": "our DFT code", "energy_above_hull_meV_per_atom": 5, "magnetic_order": "none"}, "notes_on_the_results": {"notes": ["Within 1.5 eV of the Fermi level the density of states, per eV and atom and averaged over about 0.1 eV, is highest (1.10) at +1.45 eV. Within 1.5 eV of the Fermi level it is lowest (0.25) at −0.30 eV.", "The remaining notes are on the crystal's structure and ground state.", "The crystal lies 5 meV per atom above another structure of this formula, a measured one (COD 1537617) in space group Pa-3."]}, "run_times": {"this_property": ["Our DFT code, r²SCAN+rVV10 single point with density of states (3 atoms, 1,008 k-points, 5,733-point k-mesh for the density of states): 20 s on 4 vCPUs (AMD EPYC)."]}}